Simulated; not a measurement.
{"formula": "Nb9Ni4Ge", "space_group": "I4/mcm", "property": "surface energy and work function", "of": {"face": "(1 0 1)", "terminations": ["half a plane of Ni, with half a plane of Nb at 0.40 Å and Ni at 0.62 Å beneath it as cut", "half a plane of Nb, with half a plane of Ni at 0.33 Å, 2 Nb at 0.69 Å, Ni at 0.94 Å, Nb at 1.10 Å, Nb at 1.30 Å, NbGe at 1.50 Å, Nb at 1.71 Å, Nb at 1.91 Å, Ni at 2.07 Å, 2 Nb at 2.32 Å, 2 Ni at 2.68 Å, 2 Nb at 3.05 Å and Ni at 3.30 Å beneath it as cut"]}, "method": {"name": "r²SCAN on a slab", "program": "dft", "known_error": "In our r²SCAN tests, work functions were 0.2 eV too low on average and up to 0.7 (37 faces of 16 crystals), and five elements' mean surface energies within 21% of measurement; compounds' are untested."}, "notes": ["The slab has no spin, so any moment that Ni would take up at the face is left out.", "The surface stress is rough: in our test on one face of a metal, it went from 0.8 to 1.9 N/m with the mesh and the thickness.", "The cut isn't flat, but goes round some atoms.", "The cut breaks 32.5 Nb–Nb (2.52 to 3.44 Å), 20.6 Nb–Ni (2.73 to 2.83 Å), 4.3 Nb–Ge (2.74 Å), 4.3 Ni–Ni (2.52 to 2.55 Å) and 1.1 Ge–Ge (2.52 Å) bonds per nm², for the two new faces together.", "The slab's two sides differ, so its energy and stress are their means, and any pair of numbers is in the order of the terminations.", "The slab is bare and stoichiometric. A learned potential (PET-OMat) chose its cut and starting positions, from which r²SCAN relaxed it, with its middle held. A reconstruction may have been missed, and no other thickness was tried."], "values": {"mean_surface_energy_J_per_m2": 2.53, "work_function_eV": [4.06, 4.03], "mean_tensile_surface_stress_averaged_over_directions_N_per_m": 2.3, "outer_atoms_move_out_from_slab_middle_A": [{"Ni": -0.25}, {"Nb": -0.41}]}, "structure": {"cell": {"a": 13.134, "c": 5.042}, "sites": [["Nb", "4b", 0, 0.5, 0.25], ["Nb", "16k", 0.0698, 0.2934, 0], ["Nb", "16k", 0.085, 0.8353, 0], ["Ni", "8e", 0.25, 0.25, 0.25], ["Ni", "8h", 0.1306, 0.6306, 0], ["Ge", "4a", 0, 0, 0.25]], "relaxed_in": "r²SCAN", "starting_structure": "a calculated one from the Materials Project", "slab": {"atoms": 84, "thickness_A": 14.1, "surface_cell": {"a": 9.62, "b": 9.62, "gamma": 86.1}}}, "ground_state": {"method": "r²SCAN", "program": "dft", "energy_above_hull_meV_per_atom": 20, "magnetic_order": "none"}, "notes_on_the_results": {"notes": ["Another cut of this face gives 2.52 J/m², as the mean of its two sides."]}, "run_times": {"this_property": ["The learned potential PET-OMat, first guess at the structure, which DFT may not use (28 atoms): 14 s on 4 vCPUs (Intel Xeon).", "The learned potential PET-OMat, screening and relaxations of candidate slabs, 3 runs (at most 112 atoms): from 58 s (1 face) to 3.3 min (9 faces) on 16 vCPUs (Intel Xeon), summing to 6.6 min.", "r²SCAN relaxation in a fixed cell, 6 runs (cell with vacuum): from 60 s (56 atoms, 24 k-points, 5 steps) to 5.1 min (84 atoms, 16 k-points, 6 steps) on 16 vCPUs (AMD EPYC), summing to 19 min.", "r²SCAN single point, 10 runs: from 74 s (28 atoms, 504 k-points) to 6.1 min (84 atoms, 36 k-points, cell with vacuum) on 16 vCPUs, summing to 32 min.", "Together these used 15 vCPU-hours.", "These runs were for 6 cuts of its faces together."]}}